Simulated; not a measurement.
{"material": "Sb(0001) on BN(0001) (layered boron nitride structure)", "family": "metal films on covalent crystals", "design": {"metal": "Sb(0001)", "substrate": "hBN(0001)"}, "interface": "Sb(0001) on BN(0001) (layered boron nitride structure)", "metal_structure": "α-arsenic", "model": "A clean film on a clean face, at 0 K. It is strained to a common cell with at least six of its atoms to a layer, and never to a smaller one or a multiple of that, even where the two lattices match, so it usually meets the face at many different sites. The work of adhesion is the work to part them, or twice the metal's surface energy if that is less. The contact angle follows from it by the Young–Dupré equation.", "method": "r²SCAN+rVV10 with PAW at 450 eV, in the DFT code. The learned potential PET-MAD searched for the face's reconstruction and the film's placing, and DFT relaxed the lowest that it found, with the ceramic's lower half held and the film's outer layers rigid. There is no dipole correction. Each material's crystal and surface energy, and an insulator's band edges, were calculated once beforehand, and aren't among this design's timed runs.", "check_against_measurements": {"summary": "This method failed its check. The work of adhesion was compared with published wetting, mostly read at second hand. Nearly all is of liquid drops, whose works were divided by 0.78, the median ratio of the liquids' measured tensions to the calculated surface energies. On 27 pairs, changes were 0.65 J/m² off, where 0.45 was allowed and predicting none gives 0.61, and the values were 0.7 J/m² too high on average, perhaps because the measured faces were oxidised. Changes of metal on one crystal were 0.44 off, against 0.70, and changes of crystal 0.92, against 0.36. The angle was not scored, and the height and the barrier are unchecked. Only six of the listed crystals were compared, and no film of Sb, Bi or a compound.", "properties": {}}, "work_of_adhesion_J_per_m2": 0.26, "work_to_part_J_per_m2": 0.26, "work_to_part_before_sides_relax_J_per_m2": 0.27, "work_to_part_by_PET_MAD_J_per_m2": 0.09, "given_back_as_sides_relax_J_per_m2": {"film": 0.0, "ceramic": 0.0}, "contact_angle_degrees": 97, "metal_surface_energy_J_per_m2": 0.3, "ceramic_surface_energy_mean_of_both_faces_J_per_m2": 0.2, "first_layer_above_highest_ceramic_atom_angstrom": 3.72, "first_layer_to_nearest_ceramic_atom": {"Sb–B": {"least_angstrom": 3.73, "mean_angstrom": 3.85, "film_atoms": 6, "film_atoms_near_the_least": 6, "near_means_within_angstrom": 0.35}, "Sb–N": {"least_angstrom": 3.76, "mean_angstrom": 3.85, "film_atoms": 6, "film_atoms_near_the_least": 6, "near_means_within_angstrom": 0.35}}, "in_the_top_angstrom_of_a_cell_of_the_bare_face": "1 N and 1 B", "area_angstrom2": 97.5, "film_principal_strains": [0.0579, -0.0533], "angle_as_laid_between_film_shortest_in_plane_bond_and_face_shortest_repeat_degrees": 13.9, "k_mesh": [3, 3, 1], "electron_barrier_with_HSE06_edges_eV": 3.39, "ceramic_HSE06_gap_on_its_mesh_eV": 5.73, "barrier_range_over_the_middle_atoms_eV": 0.03, "barrier_definition": "The bulk's HSE06 conduction edge, lined up on the electrostatic potential at the slab's middle atoms, less the slab's r²SCAN+rVV10 Fermi level. The range is the span of those atoms' line-ups. That span is between single sites of a thin, relaxed slab, and isn't the mean's error. In 173 test designs the innermost atoms alone moved the mean by at most about 0.25 eV.", "bulk_HSE06_and_r2SCAN_edges_seconds_on_16_CPUs": 17, "crystals": ["Sb is indexed in R-3m, with a = 4.328 Å, c = 11.344 Å, as DFT relaxed it. It started from the Crystallography Open Database's entry 9009655, which PET-MAD relaxed first."], "structure_relaxed_by_PET_MAD": {"cell_angstrom": [[-8.752, -2.166, 0.0], [1.25, -10.828, 0.0], [0.0, 0.0, 34.449]], "elements": ["B", "B", "B", "B", "B", "B", "B", "B", "B", "B", "B", "B", "B", "B", "B", "B", "B", "B", "N", "N", "N", "N", "N", "N", "N", "N", "N", "N", "N", "N", "N", "N", "N", "N", "N", "N", "B", "B", "B", "B", "B", "B", "B", "B", "B", "B", "B", "B", "B", "B", "B", "B", "B", "B", "N", "N", "N", "N", "N", "N", "N", "N", "N", "N", "N", "N", "N", "N", "N", "N", "N", "N", "B", "B", "B", "B", "B", "B", "B", "B", "B", "B", "B", "B", "B", "B", "B", "B", "B", "B", "N", "N", "N", "N", "N", "N", "N", "N", "N", "N", "N", "N", "N", "N", "N", "N", "N", "N", "B", "B", "B", "B", "B", "B", "B", "B", "B", "B", "B", "B", "B", "B", "B", "B", "B", "B", "N", "N", "N", "N", "N", "N", "N", "N", "N", "N", "N", "N", "N", "N", "N", "N", "N", "N", "Sb", "Sb", "Sb", "Sb", "Sb", "Sb", "Sb", "Sb", "Sb", "Sb", "Sb", "Sb", "Sb", "Sb", "Sb", "Sb", "Sb", "Sb", "Sb", "Sb", "Sb", "Sb", "Sb", "Sb", "Sb", "Sb", "Sb", "Sb", "Sb", "Sb", "Sb", "Sb", "Sb", "Sb", "Sb", "Sb"], "positions_angstrom": [[-4.991, -10.101, 5.502], [-6.241, -7.936, 5.502], [-2.49, -10.101, 5.502], [-3.741, -7.936, 5.502], [-4.991, -5.77, 5.502], [-6.241, -3.605, 5.502], [0.01, -10.101, 5.502], [-1.24, -7.936, 5.502], [-2.49, -5.77, 5.502], [-3.741, -3.605, 5.502], [-4.991, -1.439, 5.502], [-7.491, -10.101, 5.502], [0.01, -5.77, 5.502], [-1.24, -3.605, 5.502], [-2.49, -1.439, 5.502], [-7.491, -5.77, 5.502], [0.01, -1.439, 5.502], [-6.241, -12.267, 5.502], [-6.241, -9.38, 5.5], [-7.491, -7.214, 5.5], [-3.74, -9.38, 5.5], [-4.991, -7.214, 5.5], [-6.241, -5.048, 5.5], [-7.491, -2.883, 5.5], [-1.24, -9.38, 5.5], [-2.49, -7.214, 5.5], [-3.741, -5.048, 5.5], [-4.991, -2.883, 5.5], [-4.991, -11.545, 5.5], [0.01, -7.214, 5.5], [-1.24, -5.048, 5.5], [-2.49, -2.883, 5.5], [-2.49, -11.545, 5.5], [0.01, -2.883, 5.5], [-1.24, -0.718, 5.5], [-7.491, -11.545, 5.5], [-6.251, -9.384, 8.813], [-7.502, -7.218, 8.813], [-3.751, -9.384, 8.813], [-5.001, -7.218, 8.813], [-6.251, -5.053, 8.813], [-7.502, -2.887, 8.813], [-1.25, -9.384, 8.813], [-2.5, -7.218, 8.813], [-3.751, -5.053, 8.813], [-5.001, -2.887, 8.813], [-5.001, -11.549, 8.813], [0.0, -7.218, 8.813], [-1.25, -5.053, 8.813], [-2.5, -2.887, 8.813], [-2.5, -11.549, 8.813], [0.0, -2.887, 8.813], [-1.25, -0.722, 8.813], [-7.502, -11.549, 8.813], [-5.001, -10.106, 8.813], [-6.251, -7.94, 8.813], [-2.5, -10.106, 8.813], [-3.751, -7.94, 8.813], [-5.001, -5.775, 8.813], [-6.251, -3.609, 8.813], [0.0, -10.106, 8.813], [-1.25, -7.94, 8.813], [-2.5, -5.775, 8.813], [-3.751, -3.609, 8.813], [-5.001, -1.444, 8.813], [-7.502, -10.106, 8.813], [0.0, -5.775, 8.813], [-1.25, -3.609, 8.813], [-2.5, -1.444, 8.813], [-7.502, -5.775, 8.813], [0.0, -1.444, 8.813], [-6.251, -12.271, 8.813], [-5.007, -10.103, 12.361], [-6.257, -7.938, 12.365], [-2.506, -10.103, 12.363], [-3.757, -7.938, 12.365], [-5.007, -5.772, 12.369], [-6.257, -3.607, 12.366], [-0.006, -10.103, 12.365], [-1.256, -7.938, 12.366], [-2.506, -5.772, 12.369], [-3.757, -3.607, 12.368], [-5.007, -1.441, 12.363], [-7.508, -10.103, 12.365], [-0.006, -5.772, 12.368], [-1.256, -3.607, 12.37], [-2.506, -1.441, 12.367], [-7.508, -5.772, 12.369], [-0.006, -1.441, 12.367], [-6.257, -12.269, 12.362], [-6.258, -9.381, 12.362], [-7.508, -7.216, 12.366], [-3.757, -9.381, 12.36], [-5.007, -7.216, 12.366], [-6.258, -5.05, 12.367], [-7.508, -2.885, 12.362], [-1.257, -9.381, 12.362], [-2.507, -7.216, 12.366], [-3.757, -5.05, 12.369], [-5.007, -2.885, 12.363], [-5.007, -11.547, 12.361], [-0.006, -7.216, 12.366], [-1.257, -5.05, 12.368], [-2.507, -2.885, 12.368], [-2.507, -11.547, 12.363], [-0.006, -2.885, 12.369], [-1.256, -0.719, 12.366], [-7.508, -11.547, 12.363], [-6.252, -9.383, 15.995], [-7.501, -7.218, 15.988], [-3.751, -9.384, 15.993], [-5.0, -7.217, 15.986], [-6.252, -5.052, 15.974], [-7.501, -2.887, 15.98], [-1.25, -9.383, 15.993], [-2.501, -7.218, 15.996], [-3.75, -5.052, 15.981], [-5.001, -2.887, 15.977], [-5.001, -11.548, 15.992], [-0.0, -7.217, 15.997], [-1.25, -5.052, 15.989], [-2.5, -2.887, 15.982], [-2.501, -11.549, 15.982], [0.0, -2.887, 15.979], [-1.251, -0.722, 15.984], [-7.502, -11.55, 15.993], [-5.002, -10.105, 15.995], [-6.251, -7.939, 15.988], [-2.5, -10.106, 15.98], [-3.751, -7.941, 15.991], [-5.0, -5.773, 15.97], [-6.251, -3.608, 15.974], [0.0, -10.106, 15.989], [-1.251, -7.939, 16.0], [-2.501, -5.774, 15.984], [-3.75, -3.609, 15.978], [-5.002, -1.443, 15.976], [-7.503, -10.105, 15.988], [0.0, -5.774, 15.99], [-1.25, -3.608, 15.979], [-2.501, -1.444, 15.981], [-7.501, -5.774, 15.976], [0.0, -1.443, 15.971], [-6.251, -12.27, 15.988], [-6.738, -10.192, 19.755], [-7.795, -14.151, 19.748], [-8.832, -18.131, 19.738], [-11.12, -11.266, 19.74], [-12.164, -15.245, 19.746], [-4.47, -17.047, 19.748], [-8.596, -11.83, 21.25], [-9.637, -15.809, 21.245], [-10.682, -19.775, 21.24], [-12.961, -12.918, 21.249], [-5.266, -14.721, 21.248], [-6.308, -18.698, 21.25], [-5.209, -8.382, 23.658], [-6.251, -12.352, 23.658], [-7.293, -16.322, 23.658], [-9.585, -9.465, 23.658], [-10.627, -13.435, 23.658], [-11.669, -17.405, 23.658], [-7.015, -10.066, 25.168], [-8.057, -14.036, 25.168], [-9.099, -18.006, 25.168], [-11.391, -11.149, 25.168], [-12.433, -15.119, 25.168], [-4.723, -16.924, 25.168], [-8.821, -11.75, 27.439], [-9.863, -15.721, 27.439], [-10.905, -19.691, 27.439], [-13.197, -12.833, 27.439], [-5.487, -14.638, 27.439], [-6.529, -18.608, 27.439], [-5.209, -8.382, 28.949], [-6.251, -12.352, 28.949], [-7.293, -16.322, 28.949], [-9.585, -9.465, 28.949], [-10.627, -13.435, 28.949], [-11.669, -17.405, 28.949]]}, "structure_relaxed_by_DFT": {"cell_angstrom": [[-8.752, -2.166, 0.0], [1.25, -10.828, 0.0], [0.0, 0.0, 34.449]], "elements": ["B", "B", "B", "B", "B", "B", "B", "B", "B", "B", "B", "B", "B", "B", "B", "B", "B", "B", "N", "N", "N", "N", "N", "N", "N", "N", "N", "N", "N", "N", "N", "N", "N", "N", "N", "N", "B", "B", "B", "B", "B", "B", "B", "B", "B", "B", "B", "B", "B", "B", "B", "B", "B", "B", "N", "N", "N", "N", "N", "N", "N", "N", "N", "N", "N", "N", "N", "N", "N", "N", "N", "N", "B", "B", "B", "B", "B", "B", "B", "B", "B", "B", "B", "B", "B", "B", "B", "B", "B", "B", "N", "N", "N", "N", "N", "N", "N", "N", "N", "N", "N", "N", "N", "N", "N", "N", "N", "N", "B", "B", "B", "B", "B", "B", "B", "B", "B", "B", "B", "B", "B", "B", "B", "B", "B", "B", "N", "N", "N", "N", "N", "N", "N", "N", "N", "N", "N", "N", "N", "N", "N", "N", "N", "N", "Sb", "Sb", "Sb", "Sb", "Sb", "Sb", "Sb", "Sb", "Sb", "Sb", "Sb", "Sb", "Sb", "Sb", "Sb", "Sb", "Sb", "Sb", "Sb", "Sb", "Sb", "Sb", "Sb", "Sb", "Sb", "Sb", "Sb", "Sb", "Sb", "Sb", "Sb", "Sb", "Sb", "Sb", "Sb", "Sb"], "positions_angstrom": [[-4.991, -10.101, 5.502], [-6.241, -7.936, 5.502], [-2.49, -10.101, 5.502], [-3.741, -7.936, 5.502], [-4.991, -5.77, 5.502], [-6.241, -3.605, 5.502], [0.01, -10.101, 5.502], [-1.24, -7.936, 5.502], [-2.49, -5.77, 5.502], [-3.741, -3.605, 5.502], [-4.991, -1.439, 5.502], [-7.491, -10.101, 5.502], [0.01, -5.77, 5.502], [-1.24, -3.605, 5.502], [-2.49, -1.439, 5.502], [-7.491, -5.77, 5.502], [0.01, -1.439, 5.502], [-6.241, -12.267, 5.502], [-6.241, -9.38, 5.5], [-7.491, -7.214, 5.5], [-3.74, -9.38, 5.5], [-4.991, -7.214, 5.5], [-6.241, -5.048, 5.5], [-7.491, -2.883, 5.5], [-1.24, -9.38, 5.5], [-2.49, -7.214, 5.5], [-3.741, -5.048, 5.5], [-4.991, -2.883, 5.5], [-4.991, -11.545, 5.5], [0.01, -7.214, 5.5], [-1.24, -5.048, 5.5], [-2.49, -2.883, 5.5], [-2.49, -11.545, 5.5], [0.01, -2.883, 5.5], [-1.24, -0.718, 5.5], [-7.491, -11.545, 5.5], [-6.251, -9.384, 8.813], [-7.502, -7.218, 8.813], [-3.751, -9.384, 8.813], [-5.001, -7.218, 8.813], [-6.251, -5.053, 8.813], [-7.502, -2.887, 8.813], [-1.25, -9.384, 8.813], [-2.5, -7.218, 8.813], [-3.751, -5.053, 8.813], [-5.001, -2.887, 8.813], [-5.001, -11.549, 8.813], [0.0, -7.218, 8.813], [-1.25, -5.053, 8.813], [-2.5, -2.887, 8.813], [-2.5, -11.549, 8.813], [0.0, -2.887, 8.813], [-1.25, -0.722, 8.813], [-7.502, -11.549, 8.813], [-5.001, -10.106, 8.813], [-6.251, -7.94, 8.813], [-2.5, -10.106, 8.813], [-3.751, -7.94, 8.813], [-5.001, -5.775, 8.813], [-6.251, -3.609, 8.813], [0.0, -10.106, 8.813], [-1.25, -7.94, 8.813], [-2.5, -5.775, 8.813], [-3.751, -3.609, 8.813], [-5.001, -1.444, 8.813], [-7.502, -10.106, 8.813], [0.0, -5.775, 8.813], [-1.25, -3.609, 8.813], [-2.5, -1.444, 8.813], [-7.502, -5.775, 8.813], [0.0, -1.444, 8.813], [-6.251, -12.271, 8.813], [-5.001, -10.102, 12.15], [-6.251, -7.937, 12.151], [-2.5, -10.102, 12.151], [-3.751, -7.937, 12.151], [-5.001, -5.772, 12.153], [-6.251, -3.606, 12.153], [-0.0, -10.102, 12.15], [-1.25, -7.937, 12.151], [-2.5, -5.772, 12.152], [-3.751, -3.606, 12.154], [-5.001, -1.44, 12.152], [-7.502, -10.102, 12.151], [-0.0, -5.772, 12.152], [-1.25, -3.606, 12.154], [-2.501, -1.44, 12.152], [-7.502, -5.772, 12.153], [-0.0, -1.44, 12.153], [-6.251, -12.268, 12.151], [-6.251, -9.381, 12.15], [-7.502, -7.215, 12.153], [-3.751, -9.381, 12.15], [-5.001, -7.215, 12.152], [-6.251, -5.05, 12.154], [-7.502, -2.884, 12.152], [-1.25, -9.381, 12.15], [-2.5, -7.215, 12.151], [-3.751, -5.05, 12.154], [-5.001, -2.884, 12.153], [-5.001, -11.546, 12.151], [-0.0, -7.215, 12.151], [-1.25, -5.05, 12.153], [-2.501, -2.884, 12.154], [-2.5, -11.546, 12.152], [-0.0, -2.884, 12.154], [-1.25, -0.719, 12.152], [-7.502, -11.546, 12.15], [-6.256, -9.378, 15.488], [-7.505, -7.213, 15.505], [-3.755, -9.379, 15.486], [-5.005, -7.213, 15.496], [-6.254, -5.047, 15.502], [-7.505, -2.882, 15.495], [-1.254, -9.379, 15.491], [-2.504, -7.213, 15.494], [-3.754, -5.047, 15.495], [-5.004, -2.881, 15.499], [-5.005, -11.544, 15.487], [-0.004, -7.213, 15.488], [-1.254, -5.047, 15.504], [-2.504, -2.882, 15.505], [-2.504, -11.544, 15.489], [-0.004, -2.882, 15.498], [-1.253, -0.716, 15.496], [-7.506, -11.544, 15.492], [-5.006, -10.1, 15.482], [-6.255, -7.935, 15.501], [-2.505, -10.101, 15.482], [-3.755, -7.935, 15.496], [-5.004, -5.769, 15.488], [-6.255, -3.604, 15.505], [-0.004, -10.1, 15.5], [-1.254, -7.935, 15.488], [-2.504, -5.77, 15.496], [-3.754, -3.604, 15.503], [-5.005, -1.438, 15.482], [-7.506, -10.1, 15.478], [-0.003, -5.77, 15.5], [-1.254, -3.603, 15.505], [-2.504, -1.438, 15.505], [-7.505, -5.769, 15.51], [-0.003, -1.438, 15.481], [-6.255, -12.266, 15.5], [-6.725, -10.193, 19.22], [-7.779, -14.16, 19.225], [-8.817, -18.128, 19.23], [-11.089, -11.268, 19.238], [-12.147, -15.248, 19.218], [-4.442, -17.055, 19.221], [-8.556, -11.84, 20.736], [-9.614, -15.809, 20.732], [-10.653, -19.779, 20.734], [-12.937, -12.925, 20.724], [-5.235, -14.732, 20.722], [-6.276, -18.702, 20.728], [-5.222, -8.388, 23.111], [-6.264, -12.359, 23.111], [-7.305, -16.329, 23.111], [-9.598, -9.471, 23.111], [-10.639, -13.441, 23.111], [-11.681, -17.412, 23.111], [-7.028, -10.073, 24.622], [-8.069, -14.043, 24.622], [-9.111, -18.013, 24.622], [-11.403, -11.156, 24.622], [-12.445, -15.126, 24.622], [-4.735, -16.93, 24.622], [-8.834, -11.757, 26.893], [-9.875, -15.727, 26.893], [-10.917, -19.697, 26.893], [-13.209, -12.84, 26.893], [-5.5, -14.644, 26.893], [-6.541, -18.614, 26.893], [-5.222, -8.388, 28.403], [-6.264, -12.359, 28.403], [-7.305, -16.329, 28.403], [-9.598, -9.471, 28.403], [-10.639, -13.441, 28.403], [-11.681, -17.412, 28.403]]}, "run_times": ["search of a film's placings with PET-MAD (180 atoms): 105 s on 16 vCPUs (Intel Xeon).", "r²SCAN+rVV10 relaxation of a slab, 5 runs (36 to 180 atoms): 36 to 2,068 s each on 16 vCPUs (AMD EPYC, Intel Xeon).", "r²SCAN+rVV10 levels of a slab (180 atoms): 135 s on 16 vCPUs (AMD EPYC)."]}